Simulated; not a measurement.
{"formula": "Co5(TeO3)4Br2", "space_group": "C2/c", "property": "altermagnetism and spin splitting", "method": {"name": "r²SCAN+U+rVV10 (U = 2.3 eV on Co)", "program": "dft", "known_error": "Its classing of a given order agreed with a second analysis for all 137 antiferromagnets in our tests, so it is as sure as the calculated order and structure."}, "notes": ["These values belong to the calculated collinear order, which may well not be the real one, and another order would have others.", "The values leave out spin–orbit coupling.", "The remaining notes are on the crystal's structure and ground state.", "In our tests on oxides, the gap in r²SCAN with a U missed measured ones by 0.5 eV on average, and was about as often too wide as too narrow.", "r²SCAN+U+rVV10 can choose the wrong magnetic order, or give one to a crystal that really has none."], "caution": "The crystal's structure or ground state is in some doubt; see the notes after the results.", "structure": {"cell": {"a": 20.075, "b": 5.258, "c": 16.299, "beta": 124.04}, "sites": [["Co", "4e", 0, 0.2365, 0.25], ["Co", "8f", 0.0082, 0.2201, 0.618], ["Co", "8f", 0.0872, 0.2196, 0.4721], ["Te", "8f", 0.1249, 0.3118, 0.1395], ["Te", "8f", 0.1451, 0.2889, 0.8767], ["Br", "8f", 0.2407, 0.3168, 0.6019], ["O", "8f", 0.0413, 0.1638, 0.1456], ["O", "8f", 0.0634, 0.4951, 0.3673], ["O", "8f", 0.0698, 0.3919, 0.5686], ["O", "8f", 0.0773, 0.0097, 0.8554], ["O", "8f", 0.0938, 0.1388, 0.021], ["O", "8f", 0.1132, 0.34, 0.7477]], "relaxed_in": "r²SCAN+U+rVV10 (U = 2.3 eV on Co)", "starting_structure": "a calculated one from the Materials Project"}, "values": {"is_altermagnet": false, "largest_spin_moment_within_a_sphere_μB": 2.58, "best_other_order_less_best_altermagnet_meV_per_magnetic_atom": -1.8}, "ground_state": {"method": "r²SCAN+U+rVV10", "program": "dft", "energy_above_hull_meV_per_atom": 0, "magnetic_order": "antiferromagnetic", "kind_of_order_is_decided_in_this_method": false}, "notes_on_the_results": {"notes": ["In the calculated order, spins are parallel out to 2.83 Å, and opposed in all of the Co1–Co3 pairs at 3.01 Å and in all of the Co1–Co2 pairs at 3.29 Å. An element's sites are numbered as they come in the structure. The real crystal's pattern can be another.", "It isn't an altermagnet, since an inversion takes one spin's atoms to the other's, which makes the two spins' bands the same at every k-point. Of the orders that were searched, the best altermagnet lies 1.8 meV per Co higher. That compares the best order of each sort on the structure and k-points of the search's rougher runs, and so leaves out what each gains by relaxing.", "The remaining notes are on the crystal's structure and ground state.", "The magnetic order is undecided, since the lowest states are too close to rank with confidence.", "The gap depends on the order: in r²SCAN+U+rVV10 and on the same k-points, another state, with a net moment of 3.0 μB per formula unit, has a gap that is 0.08 eV narrower."]}}